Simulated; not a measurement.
{"formula": "InAlF6", "space_group": "R-3", "property": "elastic stiffness", "method": {"name": "r²SCAN, from the stresses under strains of about 1% with the atoms relaxed, at 0 K", "program": "dft", "known_error": "In our tests of r²SCAN on semiconductors and insulators without moments, the bulk modulus was typically 6% from the measured one (167 crystals), and the shear modulus 4%, mostly too high (57)."}, "notes": ["The constants are the independent ones, in Voigt's notation, with x along a and y in the plane of a and b.", "The first three moduli are a polycrystal's, as Hill's means of Reuss's and Voigt's bounds, and they give the sound speeds and the Debye temperature. The hydrostatic bulk modulus is a single crystal's, in the limit of zero pressure. The minimum conductivity is Cahill's estimate of what vibrations alone would carry in the same solid fully disordered, at high temperature, and isn't the crystal's.", "An elastically stable crystal can still have unstable vibrations.", "The remaining notes are on the crystal's structure and ground state.", "The gap of a halide in r²SCAN is typically 25 to 35% too narrow, by our tests."], "caution": "Some of these results are doubtful; see the notes after them.", "values": {"bulk_modulus_GPa": 29.9, "shear_modulus_GPa": 38.2, "young_modulus_GPa": 80.4, "poisson_ratio": 0.05, "elastically_stable": true, "elastic_constants_GPa": {"C11": 69.9, "C12": -21.0, "C13": 28.4, "C33": 109, "C44": 61.5, "C14": -28.4, "C15": -13.3}, "density_g_per_cm3": 4.25, "hydrostatic_bulk_modulus_GPa": 24.2, "bulk_modulus_bounds_GPa": [24.2, 35.6], "shear_modulus_bounds_GPa": [28.5, 47.9], "universal_anisotropy_index": 3.9, "bulk_over_shear_modulus": 0.78, "young_moduli_along_x_y_z_GPa": [43.2, 43.2, 76.4], "linear_compressibilities_along_x_y_z_per_TPa": [21.7, 21.7, -2.11], "longitudinal_sound_speed_km_per_s": 4.36, "transverse_sound_speed_km_per_s": 3.0, "mean_sound_speed_km_per_s": 3.26, "debye_temperature_K": 419, "minimum_lattice_thermal_conductivity_W_per_m_K": 1.1}, "structure": {"cell": {"a": 5.067, "c": 13.488}, "sites": [["In", "3a", 0, 0, 0], ["Al", "3b", 0, 0, 0.5], ["F", "18f", 0.027, 0.3944, 0.2441]], "relaxed_in": "r²SCAN", "starting_structure": "a calculated one from the Alexandria database"}, "ground_state": {"method": "r²SCAN", "program": "dft", "energy_above_hull_meV_per_atom": 0, "magnetic_order": "none"}, "notes_on_the_results": {"notes": ["The crystal is so anisotropic that its polycrystal's moduli are only a rough guide."]}, "run_times": {"this_property": ["r²SCAN relaxation in a fixed cell for the elastic constants, 4 runs (8 atoms, 6×6×6 k-mesh, 4 steps): 9 to 12 s each on 16 vCPUs (AMD EPYC), summing to 43 s.", "r²SCAN relaxation in a fixed cell for the elastic constants (8 atoms, 6×6×6 k-mesh, 1 step): 12 s on 4 vCPUs (AMD EPYC).", "Together these used 12 vCPU-minutes."]}}